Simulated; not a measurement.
{"material": "amorphous SiO₂/largely crystalline HfO₂ with an oxide layer of 75% Mo and 25% Gd", "family": "dipole layers between amorphous silica and largely crystalline hafnia", "design": {"dopant": "Mo", "codopant": "Gd", "share": 25}, "added_cations_1e14_per_cm2": {"Gd": 1.81, "Mo": 5.44}, "method": "Learned potentials made this structure. NEP89 quenched the two films, and PET-MAD relaxed them, and then, with every mass set to 25 u, melted the middle of the stack at 5000 K, held it at 3200 K for 4.5 ps, cooled it to 1400 K in 9 ps and then to 100 K, and relaxed it. r²SCAN in VASP at 420 eV (PAW, Γ point, dipole correction) then relaxed it for up to 12 steps, towards 0.12 eV/Å. Atoms tagged 0 stayed where the potentials put them, and those tagged 2 moved as one body. A threshold shift is the vacuum step of a blank, which is the same stack with a layer of HfO₂, less this stack's. The learned potential is poor for open 4f shells, so it melted Y in place of Gd, and only the DFT relaxation tells the two apart. There Gd is trivalent, with its 4f electrons held in the core, so their levels are left out of the gap. Our DFT code has no PAW file of Eu, Gd or Yb with 4f in the core, so VASP calculated these cells. The undoped ones are our DFT code's.", "check_against_measurements": "This method missed its check: for six elements, differences between mean shifts were 0.32 V off, where 0.25 was allowed and predicting no change gives 0.44. That supports a large change's direction, and not its size. The other quantities are unchecked. Measured with Gd alone, in other stacks: about −0.35 V from a cap of unknown dose, though +0.11 V without the gate's silicon overlayer (Caraveo-Frescas et al., Applied Physics Letters, 2012). No measured shift was compared for Mo.", "limits": "There is no silicon channel, gate metal or fixed charge, and the layer was put at the interface by hand. The potentials have no explicit long-range electrostatics. PET-MAD's energies favour large dipoles more than r²SCAN's do, so it probably exaggerates differences between layers. The slab's free faces can set its gap. The melt's height is fixed by an assumed volume for each oxide, which the added thickness mostly repeats.", "note": "This is one small glass. Its step scatters from glass to glass by 0.6 to 1.2 V, depending on the layer, so only the mean of many is a prediction. A state's shares are of its weight inside VASP's PAW spheres, and another division would give other shares.", "zero_of_the_shifts": "The blank only adds HfO₂ to HfO₂, which should shift nothing, yet its vacuum step lies 0.26 ± 0.05 V from that of the stack with no layer, for an unknown cause. So the zero of these shifts is unsure by about that much, and those from the blank were mostly more negative than the measured ones.", "threshold_shift_of_all_cells_V": {"mean": -0.372, "standard_error": 0.076, "cells": 127, "mean_from_the_stack_with_no_layer": -0.111}, "r2SCAN": {"vacuum_step_hafnia_less_silica_eV": -1.282, "slab_gap_eV": 1.89, "highest_filled_state_shares": {"O": 0.96, "Si": 0.0, "Hf": 0.01, "Mo": 0.03, "Gd": 0.0}, "lowest_empty_state_shares": {"O": 0.21, "Si": 0.0, "Hf": 0.06, "Mo": 0.72, "Gd": 0.0}, "threshold_shift_V": 0.735, "largest_force_left_eV_per_angstrom": 0.241, "dopants": {"Gd": {"effective_coordination_number": 4.61, "oxygen_bond_angstrom": 2.26, "share_of_its_oxygens_on_Si": 0.33, "share_of_its_oxygens_on_Hf": 0.33}, "Mo": {"effective_coordination_number": 4.12, "oxygen_bond_angstrom": 1.8, "share_of_its_oxygens_on_Si": 0.04, "share_of_its_oxygens_on_Hf": 0.63}}, "Si_O_Si_bridges": 46, "oxygens_on_one_Si": 4, "O_O_bonds": 0}, "structure_from_the_learned_potentials": {"cell_angstrom": [10.5, 10.5, 31.0], "elements": "O O Si Si O O O O O Si O O O Si Si Si O O Si O Si O O Si O Si O Si O O O O O O O Si Si O Si O Si Si Si O O O Si Si O Si O O O O Si O O Si O O O O O O Si O O O O O Si O Hf O O O O Hf Hf Hf O O O O O Hf O Hf O Hf O O O O Hf Hf O O Hf O O O Hf Hf Hf O O O O Hf O O Hf O O Hf Hf O O O O O O O O Hf O Hf O O O O Hf O O O Hf Hf O Hf O O Hf O Mo Mo O O Gd O O Mo O O Gd O O O O O Mo O Mo O O O O O O O Mo O O", "tags": "01011100010100111110101100111011011000000010000101000001101110110101001122121222111121212111222212121112122211222112112212211112111212212221121211111111111111111111111111111", "positions_angstrom": [[4.548, 9.423, 6.513], [9.86, 3.559, 9.536], [1.286, 8.733, 9.122], [0.636, 2.639, 9.922], [3.739, 2.022, 13.616], [3.599, 1.074, 11.074], [8.358, 1.677, 8.683], [8.595, 7.397, 7.976], [8.01, 4.345, 7.788], [4.462, 6.804, 10.412], [7.079, 8.586, 6.023], [0.344, 1.634, 11.13], [4.397, 6.359, 8.9], [4.321, 5.8, 7.403], [3.898, 8.348, 12.642], [3.36, 0.743, 12.663], [8.988, 8.668, 10.229], [7.45, 8.55, 12.288], [9.136, 5.922, 11.988], [0.946, 1.65, 8.665], [9.367, 7.318, 9.397], [2.76, 8.645, 8.434], [5.936, 1.393, 9.922], [3.37, 3.572, 13.977], [8.089, 6.135, 5.797], [7.242, 4.876, 6.444], [6.782, 9.136, 15.751], [4.422, 1.987, 10.015], [4.174, 9.898, 13.063], [6.336, 0.711, 5.541], [4.038, 8.261, 10.99], [3.358, 5.812, 11.084], [6.229, 2.314, 7.58], [5.232, 7.356, 13.098], [2.488, 4.115, 12.684], [0.662, 1.818, 7.054], [0.393, 9.435, 6.447], [3.767, 2.085, 8.515], [6.037, 2.273, 5.983], [2.039, 2.406, 6.478], [8.977, 3.139, 8.252], [6.831, 1.205, 8.581], [0.69, 0.139, 11.636], [0.237, 0.528, 6.148], [6.647, 10.227, 7.96], [4.456, 2.57, 5.842], [3.451, 2.866, 7.098], [9.006, 8.74, 11.853], [1.895, 8.942, 6.005], [3.02, 4.25, 11.132], [9.952, 2.892, 6.969], [6.951, 3.549, 5.471], [3.434, 4.455, 7.38], [9.718, 8.455, 5.854], [8.378, 7.651, 6.389], [4.383, 3.464, 10.718], [1.839, 3.686, 10.198], [3.227, 8.516, 6.86], [9.817, 10.049, 12.289], [10.185, 4.93, 12.601], [1.792, 0.354, 12.798], [3.613, 6.975, 6.533], [4.605, 4.649, 14.062], [6.037, 6.68, 10.784], [6.135, 9.835, 6.463], [8.954, 6.072, 10.36], [0.512, 7.299, 9.299], [9.817, 7.42, 12.455], [0.296, 9.447, 8.06], [5.799, 5.492, 6.837], [6.616, 7.144, 12.227], [1.264, 9.616, 10.49], [1.509, 0.098, 23.999], [5.344, 8.852, 23.52], [6.427, 7.095, 21.872], [0.141, 0.102, 25.472], [3.896, 7.13, 21.674], [9.346, 1.848, 25.099], [1.508, 7.098, 23.998], [9.346, 8.846, 25.102], [9.149, 3.759, 21.444], [9.231, 0.019, 21.612], [2.05, 10.405, 18.092], [8.86, 8.722, 19.901], [5.389, 7.101, 25.478], [7.577, 7.147, 20.085], [8.201, 0.098, 25.528], [5.053, 5.354, 21.446], [2.621, 1.848, 23.715], [10.352, 5.351, 21.413], [9.57, 0.17, 18.425], [5.613, 3.462, 17.033], [0.142, 7.101, 25.472], [8.201, 3.598, 25.526], [4.093, 8.847, 25.103], [6.758, 7.098, 24.004], [4.193, 5.653, 16.649], [0.094, 5.354, 23.515], [2.342, 0.09, 20.165], [7.869, 1.848, 23.716], [1.063, 1.88, 19.964], [5.969, 2.359, 19.567], [2.237, 5.019, 16.871], [1.508, 3.598, 23.998], [5.031, 8.877, 21.453], [8.2, 7.097, 25.529], [5.389, 0.1, 25.477], [7.87, 5.349, 23.715], [7.636, 5.956, 12.649], [5.04, 1.83, 21.394], [7.872, 8.847, 23.716], [5.39, 3.6, 25.478], [4.093, 5.348, 25.104], [3.906, 3.583, 21.589], [1.171, 3.596, 21.908], [4.094, 1.847, 25.105], [7.832, 10.449, 19.962], [6.318, 8.82, 19.977], [0.094, 8.852, 23.515], [5.343, 5.353, 23.521], [3.9, 0.074, 21.595], [0.141, 3.599, 25.47], [2.948, 3.599, 25.526], [3.512, 8.704, 19.937], [3.582, 1.755, 19.849], [10.167, 1.841, 21.415], [6.449, 3.546, 21.843], [6.758, 0.097, 24.005], [6.469, 0.233, 21.696], [8.516, 1.848, 20.135], [1.143, 5.27, 19.921], [2.949, 0.098, 25.527], [7.597, 3.645, 20.075], [0.094, 1.853, 23.513], [2.622, 8.848, 23.712], [1.205, 0.065, 21.842], [9.345, 5.348, 25.1], [6.757, 3.598, 24.004], [5.342, 1.853, 23.52], [2.38, 3.565, 20.217], [0.363, 1.692, 16.391], [2.948, 7.098, 25.525], [10.252, 8.775, 21.409], [2.621, 5.348, 23.714], [0.394, 0.245, 17.277], [9.242, 4.837, 17.677], [2.417, 3.87, 15.24], [2.346, 6.902, 18.342], [1.157, 6.2, 13.624], [1.324, 7.027, 21.799], [1.131, 8.664, 19.968], [2.509, 7.125, 20.184], [8.934, 5.53, 19.418], [6.388, 5.36, 19.94], [2.577, 8.436, 16.713], [8.148, 3.485, 17.943], [3.09, 3.58, 18.173], [6.539, 6.437, 15.391], [0.56, 9.35, 16.172], [4.367, 1.114, 17.111], [4.682, 2.483, 18.042], [9.17, 6.976, 21.581], [4.902, 6.253, 15.121], [1.584, 6.517, 15.734], [2.503, 7.708, 13.052], [3.525, 5.485, 20.044], [4.057, 7.827, 15.167], [0.425, 4.288, 17.5], [4.644, 8.763, 17.525], [7.266, 7.474, 18.032], [6.402, 8.957, 17.384], [6.931, 0.038, 18.131], [8.88, 5.736, 16.307]]}, "structure_after_r2SCAN": {"cell_angstrom": [10.5, 10.5, 31.0], "elements": "O O Si Si O O O O O Si O O O Si Si Si O O Si O Si O O Si O Si O Si O O O O O O O Si Si O Si O Si Si Si O O O Si Si O Si O O O O Si O O Si O O O O O O Si O O O O O Si O Hf O O O O Hf Hf Hf O O O O O Hf O Hf O Hf O O O O Hf Hf O O Hf O O O Hf Hf Hf O O O O Hf O O Hf O O Hf Hf O O O O O O O O Hf O Hf O O O O Hf O O O Hf Hf O Hf O O Hf O Mo Mo O O Gd O O Mo O O Gd O O O O O Mo O Mo O O O O O O O Mo O O", "tags": "01011100010100111110101100111011011000000010000101000001101110110101001122121222111121212111222212121112122211222112112212211112111212212221121211111111111111111111111111111", "positions_angstrom": [[4.548, 9.423, 6.513], [9.855, 3.523, 9.554], [1.286, 8.733, 9.122], [0.585, 2.555, 9.973], [3.906, 1.735, 13.487], [3.635, 0.784, 10.985], [8.358, 1.677, 8.683], [8.595, 7.397, 7.976], [8.01, 4.345, 7.788], [4.47, 6.599, 10.454], [7.079, 8.586, 6.023], [0.238, 1.503, 11.13], [4.397, 6.359, 8.9], [4.321, 5.8, 7.403], [3.963, 8.062, 12.736], [3.42, 0.47, 12.587], [8.974, 8.594, 10.274], [7.454, 8.353, 12.323], [9.235, 5.8, 11.962], [0.946, 1.65, 8.665], [9.375, 7.281, 9.399], [2.76, 8.645, 8.434], [5.941, 1.357, 9.917], [3.559, 3.208, 14.053], [8.089, 6.135, 5.797], [7.242, 4.876, 6.444], [7.351, 8.444, 16.098], [4.397, 1.849, 10.02], [4.193, 9.637, 13.084], [6.336, 0.711, 5.541], [4.025, 8.023, 11.085], [3.382, 5.594, 11.12], [6.229, 2.314, 7.58], [5.306, 7.098, 13.164], [2.573, 3.934, 12.907], [0.662, 1.818, 7.054], [0.393, 9.435, 6.447], [3.767, 2.085, 8.515], [6.037, 2.273, 5.983], [2.039, 2.406, 6.478], [8.977, 3.139, 8.252], [6.831, 1.205, 8.581], [0.656, 0.041, 11.671], [0.237, 0.528, 6.148], [6.647, 10.227, 7.96], [4.456, 2.57, 5.842], [3.451, 2.866, 7.098], [9.005, 8.614, 11.901], [1.895, 8.942, 6.005], [3.001, 4.058, 11.308], [9.952, 2.892, 6.969], [6.951, 3.549, 5.471], [3.434, 4.455, 7.38], [9.718, 8.455, 5.854], [8.378, 7.651, 6.389], [4.33, 3.237, 10.869], [1.798, 3.528, 10.394], [3.227, 8.516, 6.86], [9.811, 9.925, 12.362], [10.308, 4.828, 12.582], [1.823, 0.226, 12.774], [3.613, 6.975, 6.533], [4.812, 4.263, 14.096], [6.046, 6.452, 10.815], [6.135, 9.835, 6.463], [9.021, 5.998, 10.342], [0.512, 7.299, 9.299], [9.846, 7.308, 12.472], [0.296, 9.447, 8.06], [5.799, 5.492, 6.837], [6.661, 6.92, 12.248], [1.246, 9.558, 10.509], [1.893, -0.706, 24.283], [5.728, 8.048, 23.804], [6.818, 6.294, 22.176], [0.525, -0.703, 25.756], [4.301, 6.329, 21.963], [9.73, 1.043, 25.384], [1.892, 6.294, 24.282], [9.73, 8.042, 25.386], [9.551, 2.994, 21.699], [9.661, -0.761, 21.921], [2.469, 9.688, 18.409], [9.277, 7.939, 20.24], [5.773, 6.296, 25.762], [8.007, 6.365, 20.408], [8.585, -0.707, 25.812], [5.49, 4.541, 21.745], [3.005, 1.044, 24.0], [10.755, 4.571, 21.714], [10.014, -0.626, 18.791], [6.003, 2.803, 17.39], [0.526, 6.296, 25.757], [8.585, 2.794, 25.81], [4.477, 8.042, 25.387], [7.142, 6.294, 24.288], [4.582, 5.028, 16.785], [0.478, 4.549, 23.799], [2.758, -0.702, 20.483], [8.253, 1.044, 24.0], [1.466, 1.093, 20.274], [6.351, 1.61, 19.859], [2.655, 4.338, 17.088], [1.892, 2.794, 24.283], [5.431, 8.088, 21.736], [8.584, 6.293, 25.813], [5.773, -0.705, 25.761], [8.254, 4.545, 23.999], [7.726, 5.752, 12.61], [5.433, 1.056, 21.685], [8.256, 8.043, 24.0], [5.774, 2.795, 25.762], [4.477, 4.543, 25.388], [4.3, 2.782, 21.896], [1.559, 2.798, 22.196], [4.478, 1.042, 25.389], [8.244, 9.658, 20.332], [6.742, 8.018, 20.296], [0.478, 8.048, 23.8], [5.727, 4.548, 23.805], [4.312, -0.706, 21.871], [0.525, 2.795, 25.755], [3.332, 2.794, 25.81], [3.934, 7.915, 20.221], [3.98, 0.992, 20.139], [10.571, 1.073, 21.71], [6.842, 2.743, 22.135], [7.142, -0.707, 24.289], [6.86, -0.566, 22.01], [8.906, 1.054, 20.471], [1.588, 4.504, 20.259], [3.333, -0.707, 25.811], [8.004, 2.837, 20.342], [0.478, 1.048, 23.798], [3.006, 8.044, 23.996], [1.618, -0.73, 22.143], [9.729, 4.543, 25.385], [7.141, 2.794, 24.288], [5.726, 1.049, 23.804], [2.786, 2.786, 20.514], [0.733, 1.029, 16.807], [3.332, 6.293, 25.81], [10.676, 7.992, 21.7], [3.005, 4.544, 23.998], [0.8, -0.467, 17.612], [9.644, 4.152, 17.962], [2.848, 3.198, 15.484], [2.774, 6.084, 18.642], [1.171, 6.027, 13.878], [1.731, 6.227, 22.1], [1.569, 7.881, 20.274], [2.944, 6.306, 20.506], [9.413, 4.836, 19.7], [6.856, 4.573, 20.273], [2.998, 7.728, 17.11], [8.583, 2.765, 18.285], [3.433, 2.854, 18.445], [6.829, 5.893, 15.385], [0.958, 8.676, 16.451], [4.81, 0.407, 17.382], [5.049, 1.778, 18.338], [9.582, 6.191, 21.899], [5.162, 5.748, 15.251], [1.933, 5.828, 15.982], [2.592, 7.44, 13.255], [3.982, 4.671, 20.348], [4.296, 7.307, 15.367], [0.832, 3.661, 17.763], [5.133, 8.011, 17.778], [7.728, 6.685, 18.356], [6.893, 8.196, 17.711], [7.384, -0.737, 18.507], [9.232, 5.021, 16.578]]}, "run_times": ["melt and quench of 2 cells with the learned potential PET-MAD, 64 runs (173 atoms): 2,677 to 6,083 s each on 4 vCPUs (AMD EPYC, Intel Xeon).", "r²SCAN relaxation in VASP, 128 runs (173 atoms): 1,698 to 10,120 s each on 16 vCPUs (AMD EPYC, Intel Xeon).", "HSE06 single point in VASP, 4 runs (173 atoms): 1,449 to 2,208 s each on 16 vCPUs (AMD EPYC, Intel Xeon)."]}